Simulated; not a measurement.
{"film": "amorphous InGaZnO₄ of low density (5.53 g/cm³)", "defect": "one added F", "series": "Added F atoms in amorphous InGaZnO₄ of low density (5.53 g/cm³), from site to site", "method": "Plane-wave PAW DFT in our DFT code, at the one k-point (¼, ¼, ¼) and at the film's own fixed lattice. r²SCAN found the structures, with the middle of a smooth cutoff at 330 eV in the searches and then at 540 eV. HSE06, DD-PBE0 and HISS are single points at those structures, at 510 eV. DD-PBE0 has 1/ε∞ = 0.292 of exact exchange, by the film's calculated ε∞, and HISS is a double range-separated hybrid. An even number of electrons was relaxed without spin, and then tested for a lower magnetic state in r²SCAN, but not in the hybrids. \"HSE06, relaxed\" is no single point, but has each structure converged again in HSE06. At each charge DFT relaxed starting structures about the site. Where a first round of those gave a form of the wanted sort, with an even number of electrons, a learned potential proposed more. The lowest form of that sort was taken, which needn't be the lowest in the cell. Where hops were searched, it then settled, step by step, into any lower minimum that it reaches with its charge kept, either over less than 0.2 eV or, if that minimum is no hop away, by a way no higher than its lowest hop. The film wasn't annealed about it. Only the ion F⁻ was searched, between the film's atoms or in the place of an O that it pushes out. The first starts lay within about 3.5 Å of the chosen O, and were followed wherever they relaxed to. A formation energy has the Fermi level at the same method's conduction edge, counts F from ½F₂ at rest, and has Kumagai and Oba's correction for a charge's images. The edges are from a 2×2×2 mesh through Γ. Electrons that spread over more than a quarter of the atoms are the band's, and give no value. Atoms' charges and spins, lengths and harmonic wavenumbers are r²SCAN's, the last with all but the defect's own atoms held. A free energy adds the ideal gases, those atoms' modes and an O₂'s spin states, less the chosen O's three modes for each O of the film that those atoms include or replace, and no other change in the film's vibrations or edges. To see whether the glass itself had relaxed, each of r²SCAN's forms was undone and relaxed, which can miss a gain. A form one hop away wasn't, and may include one. It's the end of a hop that was recorded, and others may end lower. In, Ga and Zn count as bonded to O, F or N within 2.65, 2.35 and 2.5 Å, and to Cl within 0.35 more. Two anions are bonded within 2.1 Å, or 2.3 with Cl. A metal's count of O leaves out an added O₂. Its bond to O is broken or made if it passes that length by 0.15 Å on both sides. Coordinates are in Å from the middle of the defect's anions, or from the O that has most of a lone hole, as are a form's distances to the chosen site and to other forms. The film's change leaves out any atom that is added or taken out, with its bonds.", "film's_making": "The film is modelled by 8 cubic, periodic and stoichiometric cells of 168 atoms, with no surface and no hydrogen of their own. A learned potential cooled each from a melt, at 10 K/ps from 1,900 to 700 K, in a swollen box that it then released, which left it less dense, with wider voids. r²SCAN relaxed the cells to zero pressure, though a cube keeps a shear stress of about 1 GPa, and aged them: it put a vacancy (neutral, and +2) or a proton at each O, or a hydride beside each metal atom, relaxed, undid that and relaxed again, and kept any form that was over 0.04 eV lower with no O–O or metal–metal bond. A wider search can still find lower ones. A sputtered or ALD film isn't made so, and its structure may differ.", "known_errors": "At 30 sites of ten such defects in three compositions, r²SCAN's search was repeated with up to twice the starts and other random shakes. Of their 55 forms, 51 kept their energy within 0.05 eV. The other four differed by 0.3 to 0.5 eV (20 to 35% of r²SCAN's mean gap), two each way, so a search can miss a lower form. In cells four times as large, relaxed again in r²SCAN at the lower cutoff and with no new search, 55 formation energies moved by 0.13 eV, and 39 levels by 0.12 (root mean squares; both about 9% of that gap). Those of charged added O, of two holes and of two trapped electrons moved by up to 0.5. At the same structures, 16 r²SCAN levels differed in VASP by 0.04 eV, and 47 formation energies by 0.08 (root mean squares; 3 and 6% of that gap).", "lab_check": "No energy or level of this defect in an amorphous film was compared with a measurement, so those and their trends with composition are unchecked. In crystals, the enthalpies of making ZnF₂ and GaF₃ from their metals' oxides and F₂, with O₂ given off, were compared with measured ones, at 298 K and with r²SCAN's harmonic modes. HSE06's were 2.5% off (0.05 eV for each F; a root mean square), within our bar of 0.2 eV, r²SCAN's and DD-PBE0's 3%, and HISS's 6%. HSE06's gap of amorphous InGaZnO₄ is 21% under measured ones, and DD-PBE0's and HISS's are 8 to 9% over.", "cell": {"atoms": "In24 Ga24 Zn24 O96", "side_Å": 13.14, "film's_density_g/cm³": 5.53}, "site": "cell 7, site 152, an O that was chosen at random, apart from its cell's others", "cell's_gap_eV": {"r²SCAN": 1.52, "HSE06": 2.67, "DD-PBE0": 3.78, "HISS": 3.57, "HSE06, relaxed": 2.71}, "calculated_static_permittivity_in_the_correction": 11.0, "charges": [{"charge": "−1", "starting_structures": "45", "it_is": "a fluoride ion", "its_anions": [{"atom": "F", "its_metals_(and_how_many_O_each_has)": "Ga at 2.03 Å (5 O), Zn at 2.27 Å (4 O), In at 2.58 Å (5 O)", "Bader_charge_e": -0.81}], "from_the_chosen_site_Å": 2.59, "film's_change": {"furthest_move": "O by 1.19 Å", "move_over_0.5_Å": "1 O, 1 Zn and 1 Ga", "bonds_broken": "1 Zn–O", "bonds_made": "1 Ga–O"}, "atoms_within_3.5_Å_xyz": "F 0.00 0.00 0.00; Ga -0.33 1.62 -1.17; Zn -1.04 -0.73 1.89; In 1.80 -0.79 -1.67; O 1.51 1.34 -1.74; O -1.42 0.53 -2.29; Zn 0.99 1.63 2.02; O 0.42 2.73 0.43; O 0.68 -0.11 2.75; O -2.08 2.07 -0.32; O -1.97 -2.11 0.78; O 2.88 -0.99 0.12; O 0.65 -2.65 -1.51; O -2.22 0.63 2.42", "its_own_atoms'_wavenumbers_cm⁻¹": [309, 214, 187], "formation_energy_eV": {"r²SCAN": -3.15, "HSE06": -2.99, "DD-PBE0": -3.48, "HISS": -3.48, "HSE06, relaxed": -3.02}, "of_which_the_images'_correction_in_r²SCAN_eV": 0.11, "to_add_for_a_free_energy_eV": {"against": "1 bar of F₂", "100 °C": 0.31}}], "notes": ["At charge −1, this is the form into which it settled while its hops were searched, 0.06 eV under the first search's lowest in r²SCAN.", "At charge −1, the film doesn't go back once the defect is undone, but in r²SCAN stays 0.13 eV over where it began."], "note_on_the_runs": "A run of rough relaxations has up to four, with the time of all and the steps of the longest.", "run_times": ["rough r²SCAN relaxations of a search, in our DFT code, 14 runs (168 to 169 atoms): 96 to 2,332 s each on 4 vCPUs (AMD EPYC, Intel Xeon).", "relaxations with a learned potential, and not DFT (169 atoms): 6 s on one shared H100.", "r²SCAN relaxation and single point, in our DFT code, 4 runs (168 to 169 atoms): 161 to 357 s each on 8 vCPUs (AMD EPYC, AMD EPYC 9755).", "single points in HSE06, DD-PBE0, HISS, with the search for lower states, in our DFT code, 2 runs (169 atoms): 40 to 44 s each on one H100.", "HSE06 relaxation and single point, in our DFT code, 2 runs (169 atoms): 25 to 37 s each on one H100.", "r²SCAN force constants by finite differences, in our DFT code, 3 runs (168 to 169 atoms): 232 to 712 s each on 8 vCPUs (AMD EPYC, AMD EPYC 9755, Intel Xeon).", "the molecule F₂ in each method, with its modes, in our DFT code (2 atoms): 455 s on 8 vCPUs (Intel Xeon).", "rough r²SCAN relaxations of a search, in our DFT code (168 atoms): 57 s on 8 vCPUs (AMD EPYC).", "single points in HSE06, DD-PBE0, HISS, with the search for lower states, in our DFT code (168 atoms): 45 s on one H200.", "HSE06 relaxation and single point, in our DFT code (168 atoms): 27 s on one H200.", "single points in r²SCAN, HSE06, DD-PBE0, HISS, with the search for lower states, in our DFT code (168 atoms): 142 s on one H200.", "single points in HSE06, with the search for lower states, in our DFT code (168 atoms): 36 s on one H200."]}